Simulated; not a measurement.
{"formula": "NaAgZrCl6", "space_group": "P-31c", "property": "spin–orbit splittings at the band edges", "method": {"name": "r²SCAN with spin–orbit coupling", "program": "dft", "known_error": "In our tests on 11 semiconductors with no atom heavier than tellurium, r²SCAN's split-off energies were typically 5% under the measured ones (in Carrier and Wei, arXiv:cond-mat/0403409), while its gaps are usually too narrow, and its spin splittings have had only one test against measurement (Sakano et al., arXiv:1205.3005)."}, "notes": ["The bands, and so the gap, were made self-consistent with spin–orbit coupling, with no atom moved.", "The crystal has an inversion, which with time reversal keeps every level twofold, so no band's spins are split.", "The remaining notes are on the crystal's structure and ground state.", "r²SCAN+rVV10 puts Cu's and Ag's filled d levels too high, so such a compound's gap is typically 1 to 2 eV too narrow, and can close."], "structure": {"cell": {"a": 6.649, "c": 11.859}, "sites": [["Na", "2b", 0, 0, 0], ["Ag", "2c", "1/3", "2/3", 0.25], ["Zr", "2d", "2/3", "1/3", 0.25], ["Cl", "12i", 0.0299, 0.3638, 0.6284]], "relaxed_in": "r²SCAN+rVV10", "starting_structure": "a calculated one from the Alexandria database"}, "values": {"r²SCAN_gap_without_the_coupling_eV": 2.76, "r²SCAN_gap_with_the_coupling_eV": 2.71, "valence_top_at": "Γ", "conduction_bottom_at": "M", "valence_spin_splitting_meV": 0, "valence_spin_splitting_coefficient_α_eV_Å": 0, "conduction_spin_splitting_meV": 0, "conduction_spin_splitting_coefficient_α_eV_Å": 0}, "ground_state": {"method": "r²SCAN+rVV10", "program": "dft", "energy_above_hull_meV_per_atom": 7, "magnetic_order": "none"}, "notes_on_the_results": {"notes": ["Without the coupling, neither edge is a threefold level that lies clear of the other bands, so no split-off energy is given."]}, "run_times": {"this_property": ["r²SCAN single point, 2 runs (18 atoms): 16 s (32 k-points) and 27 s (144 k-points) on 4 vCPUs (Intel Xeon).", "r²SCAN single point with band energies (18 atoms, 32 k-points, bands at 30 k-points): 9 s on 16 vCPUs (Intel Xeon).", "r²SCAN single point with band energies (18 atoms, 32 k-points, bands at 20 k-points): 23 s on 4 vCPUs (Intel Xeon).", "r²SCAN+SOC single point with band energies (18 atoms, 32 k-points, with a search for the band edges over many further k-points): 17 s on 16 vCPUs (Intel Xeon).", "Together these used 11 vCPU-minutes."]}}